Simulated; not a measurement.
{"formula": "La3Ir7Zn2", "space_group": "R-3m", "property": "Mössbauer parameters", "of": {"nucleus": "193Ir"}, "method": {"name": "r²SCAN", "program": "dft", "known_error": "These runs use's own PAW data, which differ from the ground state's."}, "notes": ["Spin–orbit coupling is left out, which can move the gradients at and beside Ir. In our tests it moved some heavy elements' by next to nothing, and Bi's in Bi₂Se₃ by over half."], "values": {"sites": {"Ir1": {"isomer_shift_mm_per_s": 1.28, "quadrupole_splitting_mm_per_s": -3.04, "Vzz_1e21_V_per_m2": -19.7, "asymmetry": 0, "Vzz_axis": "along c"}, "Ir2": {"isomer_shift_mm_per_s": 0.75, "quadrupole_splitting_mm_per_s": -4.09, "Vzz_1e21_V_per_m2": -26.4, "asymmetry": 0.14, "Vzz_axis": "at 57° to its shortest bond (to Zn)"}}, "mean_isomer_shift_mm_per_s": 0.83}, "structure": {"cell": {"a": 5.48, "c": 25.194}, "sites": [["La", "3a", 0, 0, 0], ["La", "6c", 0, 0, 0.1399], ["Ir", "3b", 0, 0, 0.5], ["Ir", "18h", 0.1643, 0.8357, 0.2517], ["Zn", "6c", 0, 0, 0.3349]], "relaxed_in": "r²SCAN", "starting_structure": "a calculated one from the Alexandria database"}, "ground_state": {"method": "r²SCAN", "program": "dft", "energy_above_hull_meV_per_atom": 0, "magnetic_order": "none"}, "notes_on_the_results": {"notes": ["The parameters are for atoms at rest. Velocities are for the γ ray of 73 keV. The splitting has the sign of eQVzz, for the ground level's tabulated quadrupole moment Q of +751 mb (Stone, IAEA, INDC(NDS)-0833, 2021). A site's number counts its element's sites in the structure's order.", "By Löwdin's projections in the DFT code, Ir1's d orbitals hold 7.89 electrons, and dxy + dx²−y² − (dxz + dyz)/2 − dz² is +0.32, with z along the axis of Vzz; Ir2's d orbitals hold 8.10 electrons, and dxy + dx²−y² − (dxz + dyz)/2 − dz² is +0.23, with z along the axis of Vzz. These counts move charge from anions to cations, so they compare only between sites with like neighbours, and to about 0.03 electron. A positive imbalance makes Vzz more positive, but uneven p orbitals, which aren't counted, often outweigh it.", "The isomer shift is against Ir metal, from the density at the nucleus by a straight line that is fitted to the measured shifts of 7 sites. So few sites make the known error itself unsure, and five of them are complex ions, which we calculated in salts of our own choice."]}, "run_times": {"this_property": ["r²SCAN single point with electric field gradients (12 atoms, 864 k-points): 52 s on 4 vCPUs (Intel Xeon).", "r²SCAN single point with electric field gradients on a coarser k-mesh as a check (12 atoms, 500 k-points): 57 s on 4 vCPUs (Intel Xeon).", "r²SCAN single point (12 atoms, 500 k-points): 41 s on 4 vCPUs (AMD EPYC).", "Together these used 10 vCPU-minutes."]}}